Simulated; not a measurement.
{"formula": "Li2Ni(CO3)2·4H2O", "space_group": "P2_1/c", "property": "relaxed structure and formation energy", "method": {"name": "r²SCAN+U+rVV10 (U = 2.4 eV on Ni)", "program": "dft", "known_error": "On molecular and organic crystals with hydrogen in our tests, none with a Hubbard U, it put 14 formation energies 0.1 eV per atom below their measured enthalpies, and made volumes 5% too small, on average. Its competing phases and elements may have used any of our builds. Put on one zero, their energies agreed within 0.13 meV per atom in nine of ten, but about one magnetic run in fifty ended in another state."}, "notes": ["A learned potential took the relaxation's first steps, and DFT finished it. No distortion of lower symmetry was looked for, except any that an order of spins or orbitals brings, so the crystal may be unstable against one.", "The hull is built from a list of measured and predicted phases of these elements, in the same method. Most of those were relaxed by a learned potential and then loosely by DFT, which in a few left the potential's cell as it was.", "The energies of the metals with a U, and of O₂, F₂ and Cl₂, each have a shift that is fitted to measured formation enthalpies.", "The formation energy leaves out zero-point energy, which matters with so much hydrogen.", "A label such as H1 counts that element's sites, in the structure's order.", "The formation energy is relative to bcc Li, Ni's fitted energy, H₂ molecules, graphite and O₂'s fitted energy.", "In our tests on oxides of divalent Mn or Ni, the gap in r²SCAN with a U was mostly too narrow, by up to 1.8 eV.", "r²SCAN+U+rVV10 can choose the wrong magnetic order, or give one to a crystal that really has none."], "caution": "Some of these results are doubtful; see the notes after them.", "values": {"formation_energy_eV_per_atom": -1.4, "energy_above_hull_meV_per_atom": 33, "band_gap_eV": 4.41, "gap_is_direct": false, "least_direct_gap_eV": 4.8, "density_g_per_cm3": 2.39, "volume_Å3_per_atom": 8.0, "magnetic_order": "ferromagnetic", "kind_of_order_is_decided_in_this_method": false, "net_moment_μB_per_formula_unit": 2.0, "dimensions_of_bonding": 3, "is_polar": false, "nearest_neighbours_Å": {"H–O": 0.99, "C–O": 1.28, "Li–O": 1.92, "Ni–O": 2.05}, "neighbours": {"Li": "4 O at 1.92 to 2.15 Å [LiO₄, with angles of 81 to 166°]", "Ni": "6 O (2 at 2.05, 2 at 2.06 and 2 at 2.07 Å) [NiO₆ octahedron, angles 84 to 96°]", "H1, H2, H3 and H4": "1 O at 0.99 to 1.00 Å, facing 1 O at 1.64 to 1.70 Å (O–H···O 159 to 170°)", "C": "3 O (2 at 1.28 and 1 at 1.29 Å)", "O1": "1 C at 1.28 Å, 1 Ni at 2.05 Å and 1 Li at 2.06 Å", "O2": "2 H at 0.99 and 1.00 Å (107° apart) and 1 Ni at 2.07 Å", "O3 and O5": "1 C at 1.28 to 1.29 Å and 1 Li at 1.92 to 2.03 Å", "O4": "2 H at 0.99 and 1.00 Å (100° apart), 1 Ni at 2.06 Å and 1 Li at 2.15 Å"}, "shortest_distances_of_other_pairs_Å": {"Li–Ni": 3.05}, "lowest_mixture_of_other_formulas": [{"formula": "H2O", "space_group": "R-3", "share_of_atoms": 0.522, "formation_energy_eV_per_atom": -1.085, "structure_is_from": "the Materials Project"}, {"formula": "Li2CO3", "space_group": "C2/c", "share_of_atoms": 0.261, "formation_energy_eV_per_atom": -2.077, "structure_is_from": "the Materials Project"}, {"formula": "NiCO3", "space_group": "R-3c", "share_of_atoms": 0.217, "formation_energy_eV_per_atom": -1.495, "structure_is_from": "the Materials Project"}], "energy_above_that_mixture_meV_per_atom": 33}, "structure": {"cell": {"a": 5.807, "b": 5.536, "c": 12.104, "beta": 108.9}, "sites": [["Li", "4e", 0.2488, 0.2625, 0.8476], ["Ni", "2a", 0, 0, 0], ["H", "4e", 0.1785, 0.7073, 0.3619], ["H", "4e", 0.251, 0.6716, 0.9889], ["H", "4e", 0.3351, 0.1664, 0.5658], ["H", "4e", 0.4532, 0.0863, 0.092], ["C", "4e", 0.2732, 0.6516, 0.1879], ["O", "4e", 0.1, 0.6934, 0.6531], ["O", "4e", 0.1114, 0.7139, 0.9188], ["O", "4e", 0.3058, 0.5428, 0.2853], ["O", "4e", 0.3285, 0.172, 0.0289], ["O", "4e", 0.4122, 0.6033, 0.1262]], "relaxed_in": "r²SCAN+U+rVV10 (U = 2.4 eV on Ni)", "before_relaxation": {"source": "a calculated one from the Alexandria database", "space_group": "P2_1/c", "cell": {"a": 5.944, "b": 5.834, "c": 12.28, "beta": 109.9}, "sites": [["Li", "4e", 0.264, 0.243, 0.8538], ["Ni", "2a", 0, 0, 0], ["H", "4e", 0.1788, 0.6958, 0.361], ["H", "4e", 0.2445, 0.6826, 0.988], ["H", "4e", 0.3259, 0.1635, 0.5665], ["H", "4e", 0.4559, 0.1054, 0.1021], ["C", "4e", 0.2659, 0.6519, 0.1849], ["O", "4e", 0.0891, 0.7056, 0.6487], ["O", "4e", 0.1095, 0.7367, 0.9182], ["O", "4e", 0.3058, 0.5504, 0.2841], ["O", "4e", 0.3273, 0.1778, 0.0353], ["O", "4e", 0.4029, 0.608, 0.1239]]}}, "notes_on_the_results": {"notes": ["The lowest orders that were compared lie within 1 meV per magnetic atom of each other, so in this method the crystal would order only below about 10 K, if at all, unless other pairs of spins couple more strongly.", "Through its 4 O, Li shares an edge with 1 Ni, and corners with 3 C. Through its 6 O, Ni shares edges with 2 Li, and corners with 2 C. Through its 3 O, C shares corners with 3 Li and 1 Ni.", "No other structure of this formula was found to lie lower.", "The magnetic order is undecided, since the lowest states are too close to rank with confidence.", "Occupations of the d shells' natural orbitals, out of 1 for each spin, with U = 2.4 eV on Ni: Ni, majority 1.00 × 5 and minority 1.00 × 3, 0.14, 0.13.", "The band gap runs from the top of the valence bands at Γ in the majority spin to the bottom of the conduction bands at the zone-boundary point k = (0.5, 0.5, −0.5) in the other. The least direct gap within one spin lies at the zone-boundary point k = (0.5, 0, 0). Here k is in the reciprocal axes of the conventional cell."]}, "run_times": {"relaxation_and_ground_state": ["The learned potential PET-OMat, first guess at the structure, which DFT may not use (46 atoms): 16 s on 4 vCPUs (AMD EPYC).", "r²SCAN+U+rVV10 single point, 15 runs: from 5 s (46 atoms, 32 k-points, spin-polarised, light settings) to 51 s (46 atoms, 120 k-points, spin-polarised) on 16 vCPUs, summing to 3.6 min.", "r²SCAN+U+rVV10 relaxation (46 atoms, 24 k-points, spin-polarised, 8 steps): 24 s on 16 vCPUs (Intel Xeon).", "r²SCAN+U+rVV10 single point with band energies, 2 runs (46 atoms, 120 k-points, spin-polarised): 38 s (bands at 41 k-points) and 59 s (bands at 73 k-points) on 16 vCPUs (Intel Xeon).", "Together these used 91 vCPU-minutes."]}}